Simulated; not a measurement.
{"material": "amorphous Ge₃₆Si₁₇As₁₆Te₃₁", "nominal_atomic_percent": {"As": 16.0, "Ge": 36.0, "Si": 17.0, "Te": 31.0}, "how_its_cells_were_made": "A learned potential (a NEP) cooled 6 melts of about 100 atoms (starting temperature 1200 K) at 0.7 K/ps, under 0.3 GPa, and another, PET-MAD, annealed them. VASP, in r²SCAN+rVV10 without spin, then relaxed each glass's atoms and volume at 0 K. The melts were cooled under a load, which was chosen to bring six trial glasses near their measured densities. So fast a quench leaves more disorder than a real glass has, and the composition may really crystallise or unmix.", "cells": 6, "density": {"method": "The volume that VASP's r²SCAN+rVV10 gave after the learned potential's quench.", "known_error": "It was about 4% under the measured density in 32 chalcogenide glasses and films.", "g_per_cm3": 4.95}, "thermal_conductivity": {"method": "Calculated by the harmonic theory of Allen and Feldman, in r²SCAN+rVV10 without spin, by our plane-wave PAW DFT code. That relaxed each cell's atoms again at its volume, to 0.003 eV/Å, and found its force constants by perturbation theory, at 300 eV and Γ. They were interpolated to 4×4×4 wavevectors. The long-ranged forces of the Born charges are left out in every cell, where the filled and empty levels at that k-point, which may be a defect's, lie within 0.5 eV, and the levels there are smeared by 0.05 eV. A mode's diffusivity sums its couplings to the others by the heat flux, and we gave that sum's delta function a Gaussian's standard deviation of 0.43 to 0.46 meV, which is four spacings of the lower half of the modes. The modes have Bose–Einstein statistics, and the structure is frozen at every temperature. Anharmonicity, the long free paths of sound waves, any electrons' heat and a film's interfaces are left out.", "known_error": "It usually reads low, and it failed its check on changes. For about 35 chalcogenide glasses and films at room temperature, it gave a median of about 0.75 of the measured value, and 0.6 to 1.15 for eight in ten. Most bulk selenides read about 0.7, as did Ge₂Sb₂Te₅, the best-measured film, while one laboratory's films and two Te-rich glasses mostly read high. It followed the changes among bulk Ge–Ga–Se glasses, but among like tellurides it did worse than assuming none. Other temperatures are unchecked, and many such glasses soften or crystallise below 600 K.", "numerical_tests": "In tests on about ten chalcogenide cells, another k-point moved the value at 300 K by up to 4%, and the recommended 500 eV by about 1% at most. Leaving out the Born charges' forces lowered it by 2 to 6%. VASP's force constants, with our own sum, gave 7% more in one cell. Twice the atoms moved GeSe₂'s by −1 ± 3%.", "at_300_k_w_per_m_k": 0.177, "its_standard_error_over_the_cells": 0.005, "by_cell_at_300_k_w_per_m_k": {"1": 0.189, "2": 0.162, "3": 0.167, "4": 0.187, "5": 0.17, "6": 0.188}, "thermal_diffusivity_at_300_k_mm2_per_s": 0.127, "by_temperature_w_per_m_k": {"100 K": 0.159, "150 K": 0.17, "200 K": 0.174, "250 K": 0.176, "300 K": 0.177, "400 K": 0.178, "500 K": 0.179, "600 K": 0.179}}, "minimum_thermal_conductivity": {"method": "Cahill and Pohl's formula, for comparison, with the speeds of sound from Voigt's averages of VASP's r²SCAN+rVV10 elastic constants. For those a learned potential proposed how the ions follow a strain.", "known_error": "It reads high. For about 35 chalcogenides, the value at 300 K was a median 1.3 times the measured one, and 1.1 to 2.1 for eight in ten. Such cells' Young's moduli average about 14% under the measured ones, so the speeds are probably a little low.", "longitudinal_and_transverse_speeds_km_per_s": [3.16, 1.8], "at_300_k_w_per_m_k": 0.4, "at_high_temperature_w_per_m_k": 0.41}, "thermodynamics": {"method": "Our harmonic sums over the same r²SCAN+rVV10 modes of our DFT code, at constant volume.", "known_error": "They weren't checked against measurements. They leave out anharmonicity, expansion, the glass transition and the configurational entropy.", "heat_capacity_j_per_g_k": {"100 K": 0.199, "150 K": 0.24, "200 K": 0.262, "250 K": 0.275, "300 K": 0.282, "400 K": 0.291, "500 K": 0.295, "600 K": 0.297}, "vibrational_entropy_at_300_k_j_per_k_and_mole_of_atoms": 38.2, "zero_point_energy_mev_per_atom": 30.3}, "vibrations": {"method": "Our sums over the same harmonic r²SCAN+rVV10 modes and Allen–Feldman diffusivities of our DFT code, with the cells pooled. A participation ratio is 1 where all atoms share a mode's energy equally.", "known_error": "They weren't checked against measurements. In four cells of various glasses, VASP's wavenumbers agreed within about 5 cm⁻¹ (root mean square). So small a cell describes the lowest band poorly, and overstates a localised mode's participation ratio.", "columns": ["per cent of the modes", "their mean diffusivity in mm²/s", "per cent of the conductivity at 300 K", "their mean participation ratio at Γ"], "by_wavenumber_per_cm": {"0 to 50": [11.4, 0.367, 35.3, 0.32], "50 to 100": [27.1, 0.194, 44.1, 0.41], "100 to 150": [16.3, 0.093, 12.5, 0.3], "150 to 200": [14.2, 0.043, 4.9, 0.19], "200 to 250": [11.4, 0.023, 2.0, 0.11], "250 to 300": [5.0, 0.009, 0.3, 0.07], "300 to 350": [4.9, 0.011, 0.4, 0.04], "350 to 400": [6.6, 0.011, 0.5, 0.05], "400 to 450": [2.3, 0.004, 0.1, 0.04], "450 to 500": [0.9, 0.001, 0.0, 0.03], "500 to 550": [0.1, 0.0, 0.0, 0.03]}}, "run_times": ["r²SCAN+rVV10 relaxation, perturbation theory and Allen–Feldman sums in our DFT code, 6 runs (100 atoms): 701 to 796 s each on 16 vCPUs (AMD EPYC)."]}